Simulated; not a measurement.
{"formula": "Mg3Si2", "space_group": "P4/mbm", "property": "optical response and colour of a metal", "method": {"name": "r²SCAN", "program": "dft", "known_error": "In our tests on 21 metals, its reflectance near 633 nm missed the measured one by 4 percentage points in the median, but by 19 to 28 in copper, TiN and AuAl₂, and in an earlier test by 38 in VN."}, "notes": ["The spectrum is that of independent particles, without local fields or spin–orbit coupling. The free electrons' damping isn't calculated, but taken as 0.1 eV. The transitions between bands are smeared by 0.1 eV, and their lifetimes, which would smooth peaks and dips, are left out.", "A reflectance is a flat surface's at normal incidence, and the colour is that of its mirror reflection in daylight. They and ε are means over polarisations. The film is free-standing and has that mean ε, and the sunlight is AM1.5G. The sphere is far smaller than the wavelength, and a value for a range is a mean over photon energy. The dip is the lowest clear local minimum from 390 to 750 nm, and its place is only rough.", "The lowest plasmon is taken as the first energy at which ε₁ rises through zero with an ε₂ under 2, or under 5 if that zero is sharp. The strongest peak of energy loss can lie far higher."], "structure": {"cell": {"a": 6.885, "c": 4.013}, "sites": [["Mg", "2a", 0, 0, 0], ["Mg", "4h", 0.1772, 0.6772, 0.5], ["Si", "4g", 0.3803, 0.8803, 0]], "relaxed_in": "r²SCAN", "starting_structure": "a calculated one from the Open Quantum Materials Database"}, "values": {"unscreened_plasma_energy_of_free_electrons_eV": 5.58, "least_unscreened_plasma_energy_over_polarisations_eV": 4.5, "polarisation_of_plasmon_and_onset": "along c", "lowest_plasmon_eV": 2.01, "interband_onset_eV": null, "width_of_clear_window_above_plasmon_eV": 0.0, "reflectance_percent": {"450 nm": 53, "550 nm": 53, "633 nm": 52, "650 nm": 55}, "permittivity_at_633_nm": {"ε1": 11, "ε2": 25}, "dip_in_reflectance": {"wavelength_nm": 610, "reflectance_percent": 50}, "interband_ε2": {"0.5 eV": 15, "0.75 eV": 20, "1 eV": 13, "1.25 eV": 18, "1.5 eV": 16, "2 eV": 27, "3 eV": 23, "5 eV": 5.5}, "colour_CIELAB": {"L*": 77, "a*": 0, "b*": -1, "C*": 1}, "sunlight_absorbed_by_an_opaque_piece_percent": 39, "daylight_through_a_10_nm_film_percent": 17, "width_of_hyperbolic_range_eV": 0.0, "absorption_of_a_small_sphere_in_water_um2_per_um3": {"400 to 700 nm": 13, "700 to 1350 nm": 4.3}, "mean_interband_ε2_from_800_to_2500_nm": 17}, "ground_state": {"method": "r²SCAN", "program": "dft", "energy_above_hull_meV_per_atom": 125, "magnetic_order": "none"}, "notes_on_the_results": {"notes": ["The free electrons' plasma energy is 5.58 eV (4.5 across c and 7.3 along c). The plasmon is given for light polarised along c, where the crystal conducts best. With the transitions between bands, the lowest plasmon lies at 2.01 eV, where that polarisation's ε₁ rises through zero and ε₂, with the free electrons' part, is 4.5. With such a loss a zero counts only if its width is under a fifth of its energy, and this one's width is 0.39 eV. By axis, the lowest plasmons are: none under 8 eV (a zero at 0.88 eV is too damped) across c and 2.01 eV along c.", "Up to 8 eV, the mean ε₂ of the transitions between bands has local peaks of 22 at 1.4 eV and 28 at 2.1 eV. For light polarised along c, the ε₂ of the transitions between bands is already over 1 at 0.3 eV, the lowest energy that is looked at, so no onset is given. It is over 1 at the plasmon, so no clear window, in which it would stay under 1, opens there.", "At 633 nm, by axis, ε is 16 + 36i across c and −1.4 + 3.8i along c. Depending on the polarisation, it reflects 59% across c and 37% along c, a contrast of 22 points.", "Between 0.5 and 5 eV, a small sphere of it in water absorbs with its most prominent peak at 1.88 eV, where its cross-section for each volume is 24 μm² per μm³ and ε is −3.7 + 3.2i for the polarisation that absorbs most. By 5 eV that cross-section has risen further, to 71. The sphere's plasmon needs ε₁ near −3.5 and a small ε₂.", "From 0.88 eV to 2.01 eV, ε₁ is negative for one polarisation and positive for another, and that is the widest of several such stretches. But to count as hyperbolic it has to be larger in size than ε₂ in both, and no such range is 0.05 eV wide. Within that stretch it comes nearest at 1.16 eV, where ε is 16 + 20i across c and −36 + 7.6i along c."]}, "run_times": {"this_property": ["r²SCAN single point with independent-particle optics (10 atoms, 300 k-points, 150-point k-mesh for the optics, 96 bands, k·p interpolation between the k-points): 51 s on 4 vCPUs (AMD EPYC)."]}}